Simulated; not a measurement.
{"formula": "K2BaPa2O7", "space_group": "I4/mmm", "property": "band gap", "method": {"name": "HSE06, without phonons or spin–orbit coupling, but for the values that name the coupling", "program": "dft", "known_error": "In our three tests on gaps that end in an empty f level, HSE06 without spin–orbit coupling lay 0 to 1.1 eV above the measured optical gap."}, "notes": ["The change that spin–orbit coupling makes to the gap is from HSE06 made self-consistent with it.", "The remaining notes are on the crystal's structure and ground state.", "Few compounds of Pa have been made, so a missing competing phase is likelier than usual."], "values": {"band_gap_eV": 5.03, "gap_type": "direct", "valence_top_at": "Γ", "conduction_bottom_at": "Γ", "least_direct_gap_eV": 5.03, "band_gap_with_spin_orbit_eV": 4.56, "least_direct_gap_with_spin_orbit_eV": 4.56}, "structure": {"cell": {"a": 4.407, "c": 22.429}, "sites": [["K", "4e", 0, 0, 0.1946], ["Ba", "2a", 0, 0, 0], ["Pa", "4e", 0, 0, 0.4007], ["O", "2b", 0, 0, 0.5], ["O", "4e", 0, 0, 0.3111], ["O", "8g", 0, 0.5, 0.0884]], "relaxed_in": "r²SCAN", "starting_structure": "a guess, made by putting other elements into another crystal's structure, and relaxing or resizing it with learned potentials"}, "ground_state": {"method": "r²SCAN", "program": "dft", "energy_above_hull_meV_per_atom": 0, "band_gap_eV": 3.52, "band_gap_with_spin_orbit_eV": 3.03, "magnetic_order": "none"}, "run_times": {"this_property": ["HSE06 single point with band energies, 2 runs (12 atoms, 25 k-points): 27 s (bands at 1 k-point) and 44 s (bands at 4 k-points) on 16 vCPUs (Intel Xeon).", "HSE06+SOC single point with band energies (12 atoms, 25 k-points, bands at 1 k-point): 70 s on 16 vCPUs (AMD EPYC).", "Together these used 38 vCPU-minutes."]}}